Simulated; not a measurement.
{"series": "Interstitial Pd at the dislocations of Ge", "what_changes": "the dislocation", "about": "These values are gathered from the members' own records, and the series may have further members that aren't given here. A pair of members is compared in the methods that have both. The methods disagree on it if two put it in opposite orders, each by more than any stated margin, and it's otherwise too close to tell if one is within that margin. Signs are counted likewise. A percentage is null where the mean size is within the margin. Agreement between methods doesn't show that they're right.", "quantities": [{"quantity": "the binding energy at the best place found, with the Fermi level at mid-gap unless a note says otherwise, in eV (positive for attraction)", "methods_and_checks": ["Plane-wave PAW DFT, on periodic arrays of dislocations 1 to 4 nm apart. r²SCAN relaxed the structures, and the other methods are single points. This kind of calculation missed its small check against measurements. In Si, r²SCAN binds neutral O 44% and neutral B 90% more strongly than measured, and neutral Au 53% more weakly, though measurements average over sites. A weaker check of sites, mostly against images of nitride alloys, passed with 9 of 10: in eight cases in GaN, AlN and diamond (four from one experiment) r²SCAN puts the solute on the observed side of the core, as its size alone would, and in GaN it picks the dislocation that gathers more Al, but not the one that gathers more Mg. Binding energies in other hosts, and the charge levels, are unchecked."], "members": [{"member": "30° Shockley partial", "note": "Its record lists doubts.", "r²SCAN": 0.77, "HSE06": 0.74, "dielectric-dependent r²SCAN hybrid": 0.78}, {"member": "90° Shockley partial (double period)", "note": "Its record lists doubts.", "r²SCAN": 0.87, "HSE06": 0.84, "dielectric-dependent r²SCAN hybrid": 0.86}, {"member": "90° Shockley partial (single period)", "note": "Its record lists doubts.", "r²SCAN": 0.92, "HSE06": 0.89, "dielectric-dependent r²SCAN hybrid": 0.91}, {"member": "Lomer edge dislocation", "note": "Its Fermi level is 12% of the way up the gap. In r²SCAN the clean cell would itself take up charge at that Fermi level, so the neutral line isn't the true reference there. Its record lists other doubts.", "r²SCAN": 1.06, "HSE06": 1.0, "dielectric-dependent r²SCAN hybrid": 1.07}, {"member": "perfect screw dislocation (glide set)", "note": "Its Fermi level is 48% of the way up the gap. In r²SCAN the clean cell would itself take up charge at that Fermi level, so the neutral line isn't the true reference there. Its record lists other doubts.", "r²SCAN": 1.19, "HSE06": 1.15, "dielectric-dependent r²SCAN hybrid": 1.19}], "agreement": {"margin": 0.03, "all methods": {"on_each_member's_sign": {"agree": 5, "disagree": 0}, "on_each_pair's_order": {"agree": 10, "disagree": 0}}, "HSE06 against r²SCAN": {"on_each_member's_sign": {"agree": 5, "disagree": 0}, "on_each_pair's_order": {"agree": 10, "disagree": 0}, "mean_difference": -0.038, "mean_absolute_difference_as_percent_of_the_mean_size": 4.0, "mean_absolute_difference_in_changes_between_members_as_percent_of_their_mean_size": 6.8}, "dielectric-dependent r²SCAN hybrid against r²SCAN": {"on_each_member's_sign": {"agree": 5, "disagree": 0}, "on_each_pair's_order": {"agree": 10, "disagree": 0}, "mean_difference": 0.0, "mean_absolute_difference_as_percent_of_the_mean_size": 0.8, "mean_absolute_difference_in_changes_between_members_as_percent_of_their_mean_size": 5.8}}}]}